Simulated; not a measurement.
{"formula": "Sc2ZrO", "space_group": "P6_3/mmc", "property": "surface energy and work function", "of": {"face": "(1 0 -1 0)", "termination": "Zr (out of Sc2Zr), with 2 Sc (out of Sc2Zr) at 0.92 Å and 2 O at 1.84 Å beneath it as cut"}, "method": {"name": "r²SCAN on a slab", "program": "dft", "known_error": "In our r²SCAN tests on four faces of Fe and Ni, work functions were 0.25 to 1.0 eV too low, and Fe's mean surface energy matched measurement; other magnets' are untested."}, "notes": ["The slab was started in the crystal's magnetic order, and no other was tried at the face.", "The surface stress is rough: in our test on one face of a metal, it went from 0.8 to 1.9 N/m with the mesh and the thickness.", "The cut isn't flat, but goes round some atoms.", "The cut breaks 23.8 Sc–Sc (3.18 Å), 7.9 Sc–O (2.25 Å), 7.9 Sc–Zr (3.24 Å) and 7.9 Zr–Zr (3.18 Å) bonds per nm², for the two new faces together.", "The slab is bare and stoichiometric. A learned potential (PET-OMat) chose its cut and starting positions, from which r²SCAN relaxed it. A reconstruction may have been missed, and no other thickness was tried."], "caution": "The crystal's structure or ground state is in some doubt; see the notes after the results.", "values": {"surface_energy_J_per_m2": 1.37, "work_function_eV": 3.51, "tensile_surface_stress_averaged_over_directions_N_per_m": 1.4, "outer_atoms_move_out_from_slab_middle_A": {"Zr": -0.05}}, "structure": {"cell": {"a": 3.184, "c": 15.862}, "sites": [["Sc", "4f", "1/3", "2/3", 0.582], ["Zr", "2c", "1/3", "2/3", 0.25], ["O", "2a", 0, 0, 0]], "relaxed_in": "r²SCAN", "starting_structure": "a calculated one from the Alexandria database", "slab": {"atoms": 32, "thickness_A": 11.0, "surface_cell": {"a": 3.18, "b": 15.86, "gamma": 90.0}}}, "ground_state": {"method": "r²SCAN", "program": "dft", "energy_above_hull_meV_per_atom": 33, "magnetic_order": "antiferromagnetic"}, "notes_on_the_results": {"notes": ["The remaining notes are on the crystal's structure and ground state.", "Only some starts reach its moments, and DFT often gives such a metal moments that the real one lacks, so this one's may not be real."]}, "run_times": {"this_property": ["The learned potential PET-OMat, first guess at the structure, which DFT may not use (8 atoms): 7 s on 4 vCPUs (AMD EPYC).", "The learned potential PET-OMat, screening and relaxations of candidate slabs, 4 runs (at most 96 atoms): from 27 s (1 face) to 2.8 min (14 faces) on 16 vCPUs, summing to 5.6 min.", "r²SCAN relaxation in a fixed cell, 4 runs (spin-polarised, cell with vacuum): from 2.0 min (16 atoms, 84 k-points, 6 steps) to 12 min (64 atoms, 18 k-points, 7 steps) on 16 vCPUs, summing to 27 min.", "r²SCAN single point, 8 runs (spin-polarised): from 96 s (16 atoms, 170 k-points, cell with vacuum) to 12 min (64 atoms, 36 k-points, cell with vacuum) on 16 vCPUs, summing to 35 min.", "Together these used 18 vCPU-hours.", "These runs were for 4 cuts of its faces together."]}}